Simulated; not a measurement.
{"defect": "a vacancy of O", "place": "2.2 Å from the electrode's outer plane at interface 2", "stack": "monoclinic HfO₂(010) between Mo(110) electrodes", "series": ["A vacancy of O (3-fold in the interior), in a stack of monoclinic HfO₂(010) between Mo(110) electrodes, by its depth", "A vacancy of O at the interface, for monoclinic HfO₂ between electrodes, by the electrode", "A vacancy of O (4-fold in the interior), in a stack of monoclinic HfO₂(010) between Mo(110) electrodes, by its depth"], "model": "The clean cell has 243 atoms and an area of 107 Å², with sides of 10.6 and 10.2 Å. It repeats the electrode and the oxide with no vacuum, so it's a shorted capacitor with two interfaces, whose outer planes of metal are 21.0 Å apart. The electrode is 5 atomic planes of bcc Mo(110). It's strained by +2.5% and −1.0% in the plane, to fit the oxide, which has r²SCAN's lattice. The oxide has its exact formula, with no further oxygen for the electrode. From interface 1 to 2, its planes of 8 cations have 8, 16, 16, 16, 16, 16, 16 and 8 O atoms before, between and after them. The learned potential PET-MAD annealed its faces from 2200 K, with springs that kept the electrode whole and the layers from mixing. r²SCAN took the lowest of 3 such stacks, tried 14 local disturbances on it (none of the last round lowered it by over 0.06 eV), and relaxed its atoms and period. It is one model, and a real interface has many structures.", "method": "Plane-wave PAW DFT, with waves that fade out about a cutoff of 510 eV and end at 561, a shifted 2×2×1 k-mesh and 0.2 eV of Gaussian smearing, extrapolated to none. The meta-GGA r²SCAN relaxed all the atoms. The screened hybrid HSE06, the meta-GGA LAK and the GGA PBEsol are single points on its structures. Each functional's last run had a search for lower electronic states, and a free spin unless a note says otherwise. A hybrid gives the oxide the widest gap of these, and is the least suited to the metal. The learned potential PET-MAD relaxed 9 starts at this site. r²SCAN relaxed 2 of the resulting forms. Before r²SCAN's lowest form was chosen, another learned potential relaxed 64 distortions of the best so far, and r²SCAN relaxed 1 of the new forms that it gave. The lattice is the clean stack's. Every formation energy includes r²SCAN's step to a 4×4×1 mesh, which is +0.00 eV. The oxide's band edges are its bulk's in the same functional, lined up by the potential at its inner atoms. The cell is neutral, so any charge on the defect comes from the electrodes, whose Fermi level sets it. Every value is for this cell's 9.4 × 10¹³ defects per cm², with no correction to a lone defect. Inside the oxide that density favours smaller charges, lowers a positive defect's levels and raises a negative one's. No value has vibrations or temperature.", "known_errors": "Against 10 measured barriers for electrons, in stacks with stoichiometric interfaces, HSE06 was 1.34 eV off on average (42% of their size), mostly too low. That failed our check, as it did no better between like cases than predicting no change. Against 8 measured barriers for electrons, in stacks with oxidised interfaces, HSE06 was 0.80 eV off on average (25% of their size), mostly too low. That failed our check, as it did no better between like cases than predicting no change. A defect's shift of the barrier had the measured sign in 9 of 9 cases in HSE06, as a median over sites, though 7 of those medians were under 0.1 eV. No formation energy or size of a shift was checked. Where this model's barriers differ from a real gate's, a defect inside the oxide can take another charge there, and its energy differs by about its charge times that. In r²SCAN, doubling the cell's area (at one k-point) lowered the formation energies of charged defects inside the oxide by 0.07 to 0.21 eV in HfO₂ (four cases, averaging 3.5% of their mean size) and by 0.4 to 0.5 eV in SiO₂ (three, 23%). It moved two in amorphous Al₂O₃ by −0.1 and +0.7 eV, the second of which had rebuilt the small cell's glass, and two at an interface by up to 0.06 eV. A harder search, from other random starts, agreed within 0.02 eV in 22 of 23 sampled cases, and lowered one O vacancy in a glass by 1.4 eV (23%). Both used only PET-MAD. Further starts from another learned potential lowered 5 of 50 cases by over 0.1 eV, by a median of 0.4 eV (19%) and up to 4.8, and the method says whether this case had those. No search annealed, so a lower form can still be missed, above all in a glass.", "conventions": "A formation energy exchanges atoms with O₂ molecules. Edges and peaks count from the Fermi level, and the near atoms' places from the defect, with z rising through the oxide from interface 1 to 2. The barrier runs from the Fermi level to the oxide's conduction edge. The bands' shift fades towards a far electrode because the two are shorted. The barrier's shift follows that of the bands back to the nearer interface, and a positive one raises the electrode's effective work function. A peak is one in the density of Kohn–Sham states on the oxide's atoms near the defect, between −5 and +2.8 eV, and isn't a charge transition level. An orbital of both spins that lay wholly on those atoms would count as two states. The energy of moving this site's O atom elsewhere is the vacancy's formation energy plus that of the O in its new place, in a separate cell with r²SCAN's structure, so the two don't interact. A negative scavenging energy means that the electrode's interior would take it. An O that is added at the interface often takes another's site and pushes that one along it or into the oxide, so its energy depends on this model's structure.", "the_site_in_the_clean_stack_in_r²SCAN": [{"atom": "O240", "bonds_angstrom": ["Hf 2.03", "Hf 2.05", "Mo 2.06"], "bader_charge": -1.31}], "formation_energy_eV": {"HSE06": 4.25, "LAK": 4.38, "r²SCAN": 4.59, "PBEsol": 4.49}, "scavenging_energies_eV": {"between the electrode's inner atoms": {"HSE06": 3.77, "LAK": 3.77, "r²SCAN": 3.82, "PBEsol": 3.62}}, "moving_its_O_to_the_nearer_interface_eV": {"HSE06": -0.47, "LAK": -0.56, "r²SCAN": -0.33, "PBEsol": -0.15}, "electron_barrier_of_the_clean_interface_eV": {"HSE06": 1.5, "LAK": 1.28, "r²SCAN": 1.14, "PBEsol": 0.9}, "shift_of_that_barrier_eV": {"HSE06": -0.03, "LAK": -0.02, "r²SCAN": -0.03, "PBEsol": -0.03}, "agreement_of_the_functionals": {"formation_energy": "the same sign in all, with a spread of 0.34 eV, or 8% of its mean size", "shift_of_the_barrier": "within 0.02 eV of zero in some, with a spread of 0.01 eV"}, "relaxed_structure": {"r²SCAN": {"bonds_angstrom": {"Hf232": {"O224": 2.03, "O243": 2.05, "O220": 2.08, "O213": 2.28, "Mo8": 2.85, "Mo15": 3.3}, "Hf229": {"O237": 2.07, "O213": 2.14, "O225": 2.15, "O222": 2.16, "O219": 2.3, "Mo8": 3.34, "Mo9": 3.47}, "Mo8": {"Mo9": 2.58, "Mo12": 2.64, "Mo25": 2.7, "Mo4": 2.73, "Mo15": 2.78, "Mo28": 2.82, "Hf232": 2.85, "Mo13": 3.05, "Mo22": 3.13, "Mo30": 3.23, "Mo11": 3.25, "Hf229": 3.34}}, "distances_across_the_vacancy_angstrom": {"Hf232–Mo8": {"now": 2.85, "clean": 3.11}, "Hf229–Mo8": {"now": 3.34, "clean": 3.32}, "Hf232–Hf229": {"now": 3.45, "clean": 3.85}}, "new_bonds_between_host_atoms_angstrom": {"Mo1–O237": 2.32, "O213–Hf232": 2.28}, "broken_bonds_angstrom": {"Mo7–O243": 2.87, "O216–Hf232": 3.14}, "largest_move_of_a_host_atom_angstrom": {"within 5 Å": 0.68, "beyond": 0.35}, "near_atoms_angstrom": {"Hf232": [1.28, -0.61, -0.37], "O213": [-0.19, 0.33, -1.84], "Mo8": [0.16, 0.3, 2.09], "Hf229": [-1.33, 1.64, -0.59], "O220": [0.75, -2.14, -1.67], "O224": [2.39, 0.63, -1.53], "O242": [-1.88, -2.21, 0.69], "O243": [3.12, -0.45, 0.52], "Mo15": [0.0, -2.47, 2.04], "Mo12": [-2.31, -0.62, 2.2], "O225": [-2.81, 0.45, -1.58], "O222": [0.0, 2.91, -1.71], "O217": [-1.89, -2.08, -1.91], "Hf233": [-3.32, -1.1, -0.43], "Hf208": [1.29, 1.61, -2.89], "Hf205": [-0.54, -1.23, -3.29], "Mo9": [0.47, 2.87, 2.12], "Mo4": [2.84, 0.84, 2.16], "O237": [-3.07, 2.1, 0.43], "Mo11": [2.58, -1.87, 2.1], "Mo13": [-2.21, 2.21, 2.31], "O219": [-2.62, 2.96, -1.95], "Mo28": [1.46, -0.87, 4.31], "Mo25": [-1.0, 1.15, 4.38], "Mo30": [-1.26, -1.52, 4.34], "Mo22": [1.68, 1.86, 4.34]}}}, "other_minima_without_the_electronic_search": {"r²SCAN": [{"eV_higher": 1.07}]}, "electrons": {"HSE06": {"oxide_edges_nearest_the_defect_in_the_clean_stack_eV": {"valence": -4.18, "conduction": 1.5}, "those_edges_as_the_layer_of_defects_shifts_them_eV": {"valence": -4.15, "conduction": 1.54}, "peaks_that_it_adds_in_that_gap": [{"eV": -1.0, "state": "filled", "states_on_the_near_atoms": 0.5, "mostly_on": ["Hf232", "Hf229", "O242"]}], "bader_electrons_gained_by_the_electrode": 0.77, "bader_charges": {"Hf232": 2.16, "Hf229": 2.29, "Mo8": -0.48}, "their_changes_from_the_clean_stack": {"Hf232": -0.24, "Hf229": -0.27, "Mo8": -0.68}, "spin_on_the_near_atoms_muB": 0.0, "shift_of_the_oxide's_bands_eV_by_distance_from_that_interface": {"5 Å": 0.03, "8 Å": -0.02, "11 Å": -0.01, "14 Å": -0.01, "17 Å": -0.01}}, "LAK": {"oxide_edges_nearest_the_defect_in_the_clean_stack_eV": {"valence": -3.53, "conduction": 1.28}, "those_edges_as_the_layer_of_defects_shifts_them_eV": {"valence": -3.49, "conduction": 1.32}, "peaks_that_it_adds_in_that_gap": [{"eV": -0.84, "state": "filled", "states_on_the_near_atoms": 0.5, "mostly_on": ["Hf232", "Hf229", "O242"]}], "bader_electrons_gained_by_the_electrode": 0.79, "bader_charges": {"Hf232": 2.17, "Hf229": 2.28, "Mo8": -0.5}, "their_changes_from_the_clean_stack": {"Hf232": -0.25, "Hf229": -0.28, "Mo8": -0.7}, "spin_on_the_near_atoms_muB": 0.0, "shift_of_the_oxide's_bands_eV_by_distance_from_that_interface": {"5 Å": 0.04, "8 Å": -0.01, "11 Å": -0.01, "14 Å": -0.01, "17 Å": 0.0}}, "r²SCAN": {"oxide_edges_nearest_the_defect_in_the_clean_stack_eV": {"valence": -3.44, "conduction": 1.14}, "those_edges_as_the_layer_of_defects_shifts_them_eV": {"valence": -3.42, "conduction": 1.17}, "peaks_that_it_adds_in_that_gap": [{"eV": -0.81, "state": "filled", "states_on_the_near_atoms": 0.5, "mostly_on": ["Hf232", "Hf229", "O242"]}], "bader_electrons_gained_by_the_electrode": 0.73, "bader_charges": {"Hf232": 2.1, "Hf229": 2.23, "Mo8": -0.45}, "their_changes_from_the_clean_stack": {"Hf232": -0.25, "Hf229": -0.28, "Mo8": -0.66}, "spin_on_the_near_atoms_muB": 0.0, "shift_of_the_oxide's_bands_eV_by_distance_from_that_interface": {"5 Å": 0.03, "8 Å": -0.02, "11 Å": -0.01, "14 Å": -0.01, "17 Å": -0.01}}, "PBEsol": {"oxide_edges_nearest_the_defect_in_the_clean_stack_eV": {"valence": -3.08, "conduction": 0.9}, "those_edges_as_the_layer_of_defects_shifts_them_eV": {"valence": -3.06, "conduction": 0.91}, "peaks_that_it_adds_in_that_gap": [{"eV": -0.74, "state": "filled", "states_on_the_near_atoms": 0.5, "mostly_on": ["Hf232", "Hf229", "O242"]}], "bader_electrons_gained_by_the_electrode": 0.67, "bader_charges": {"Hf232": 1.98, "Hf229": 2.12, "Mo8": -0.39}, "their_changes_from_the_clean_stack": {"Hf232": -0.25, "Hf229": -0.27, "Mo8": -0.61}, "spin_on_the_near_atoms_muB": 0.0, "shift_of_the_oxide's_bands_eV_by_distance_from_that_interface": {"5 Å": 0.01, "8 Å": -0.03, "11 Å": -0.02, "14 Å": -0.01, "17 Å": -0.01}}}, "run_times": ["search of the defect's forms with the learned potential PET-MAD, 3 runs (242 to 244 atoms): 155 to 276 s each on 16 vCPUs (AMD EPYC, Intel Xeon).", "relaxation with r²SCAN, 22 runs (242 to 244 atoms): 127 to 1,248 s each on 16 vCPUs (AMD EPYC, Intel Xeon).", "single point with r²SCAN, 8 runs (242 to 244 atoms): 264 to 1,257 s each on 32 vCPUs (AMD EPYC).", "relaxations with a learned potential, and not DFT, 3 runs (242 to 244 atoms): 8 to 11 s each on one shared H100.", "single point with HSE06, 3 runs (243 to 244 atoms): 222 to 272 s each on one H200.", "single point with HSE06 (242 atoms): 248 s on one H100.", "single point with LAK, 4 runs (242 to 244 atoms): 887 to 1,647 s each on 32 vCPUs (AMD EPYC).", "single point with PBEsol, 4 runs (242 to 244 atoms): 430 to 911 s each on 32 vCPUs (AMD EPYC).", "survey of an interstitial's places with the learned potential PET-MAD, 2 runs (244 atoms): 65 to 165 s each on 16 vCPUs (AMD EPYC, Intel Xeon)."]}